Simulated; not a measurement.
{"property": "how strain changes a point defect's energies", "host": "L1₂ Al3Sc", "formula": "Al3Sc", "defect": "Ge on a site of Sc", "symbol": "Ge_Sc", "method": "Plane-wave PAW DFT, in a supercell of 108 sites with 6×6×6 k-points, Methfessel–Paxton smearing of 0.2 eV and the defect's own symmetry, at 0 K and without vibrations, dispersion or spin–orbit coupling. It started on that site and was rattled and relaxed, and no other site was searched. PBEsol relaxed the atoms to 0.005 eV/Å without strain, and to 0.01 at each strain of the series. r²SCAN and RPBE each moved the atoms again, without strain. Each method has its own lattice and elastic constants, and its cutoff's middle is 390 eV in PBEsol, 450 eV in r²SCAN and 390 eV in RPBE. Each relaxed cell was searched for lower electronic states of that symmetry. A strained one starts from the unstrained structure and magnetic order, so another form may come lower under strain. Dipoles come from the stress less the perfect supercell's, averaged over the defect's own symmetry.", "known_error": "On about 4×4×4 k-points the main method (PBEsol, or RPBE in Fe, Co and Ni) missed 63 measured volumes of solutes and vacancies in elemental metals by just over 25% of their mean size on average, with every clear sign right, which narrowly fails a mark that was set beforehand. It was worst in iron and for both vacancies that were checked, whose contractions came out about twice the measured ones. No compound was checked. The series' departures from straight lines depend on the k-mesh, and are unsure.", "definitions": "Strain and stress are positive in tension. The conventional cell's a lies along x and its b in the plane of x and y, and tensors are listed as xx, yy, zz, yz, xz and xy. The elastic dipole is minus the formation energy's slope in the strain, with the atoms' chemical potentials fixed. The relaxation volume is that energy's slope in the pressure, where 1 Å³ is 6.24 meV/GPa. It's the crystal's change of volume at a fixed number of sites. An atom's listed neighbours are only its nearest, and may leave out bonds that are over about a tenth longer. Under biaxial strain the crystal is a film on the named plane with a free face, and under uniaxial stress a bar along the named direction with free sides, both by linear elasticity.", "notes": [], "host_crystal": {"space_group": "Pm-3m", "a_b_c_Å": {"PBEsol": [4.071, 4.071, 4.071], "r²SCAN": [4.086, 4.086, 4.086], "RPBE": [4.138, 4.138, 4.138]}, "volume_per_atom_Å3": {"PBEsol": 16.87, "r²SCAN": 17.06, "RPBE": 17.71}, "bulk_modulus_GPa": {"PBEsol": 92, "r²SCAN": 94, "RPBE": 83}, "elastic_constants_in_PBEsol_GPa": {"C11": 192, "C12": 42, "C44": 78}}, "structure_in_PBEsol": {"point_group_within_0.04_Å": "mm2", "in_words": "One Ge has 12 Al at 2.82 to 2.89 Å, and lies on a site of Sc, which in the perfect crystal has 12 neighbours at a mean 2.88 Å.", "nearest_atoms_Å": ["Ge 0.00 0.00 0.00", "Al 2.00 1.99 0.00", "Al -0.02 1.99 2.02", "Al -0.02 1.99 -2.02", "Al 2.00 -0.04 2.02", "Al 2.00 -0.04 -2.02", "Al -2.04 1.98 0.00", "Al -2.04 -0.04 2.02", "Al -2.04 -0.04 -2.02", "Al 2.00 -2.05 0.00", "Al -0.02 -2.05 -2.02", "Al -0.02 -2.05 2.02", "Al -2.03 -2.05 0.00"]}, "Bader_charges_and_volumes_in_PBEsol": "Ge -0.72 e and 20.4 Å³; the perfect host's Al -0.36 e and 18.4 Å³; the perfect host's Sc +1.09 e and 12.2 Å³", "elastic_dipole_eV": {"PBEsol": [1.5, 1.5, 1.5, 0.0, 0.0, 0.0], "r²SCAN": [0.9, 0.9, 1.0, 0.0, 0.0, 0.0], "RPBE": [1.3, 1.3, 1.3, 0.0, 0.0, 0.0]}, "relaxation_volume_Å3": {"PBEsol": 2.6, "r²SCAN": 1.6, "RPBE": 2.5}, "slopes_of_the_formation_energy": {"meV_per_%_of_biaxial_strain": {"(0 0 1)": {"PBEsol": -23, "r²SCAN": -15, "RPBE": -21}}, "meV_per_%_of_strain_under_uniaxial_stress": {"[1 0 0]": {"PBEsol": -10, "r²SCAN": -6, "RPBE": -8}}}, "agreement_of_the_methods": "Each of the defect's volumes and slopes has 3 methods. Of the 3 that aren't close to zero, they agree on every sign, and their range is a median 35% of the largest size.", "series_in_PBEsol": {"hydrostatic_pressure": {"volume_change_%": [-1.5, 0.0, 1.5], "pressure_GPa": [1.42, 0.0, -1.33], "defect": {"change_in_formation_energy_meV": [22, 0, -23], "mean_distance_from_Ge_to_its_12_nearest_Al_Å": [2.84, 2.855, 2.869]}}, "biaxial_strain_on_(0 0 1)": {"strain_%": [-2.0, -1.0, 0.0, 1.0, 2.0], "stress_GPa": [-4.75, -2.26, 0.0, 2.05, 3.88], "volume_change_per_unit_strain": 1.56, "defect": {"change_in_formation_energy_meV": [27, 18, 0, -27, -62], "mean_distance_from_Ge_to_its_12_nearest_Al_Å": [2.825, 2.84, 2.855, 2.869, 2.883]}}, "uniaxial_stress_along_[1 0 0]": {"strain_%": [-1.0, 0.0, 1.0], "stress_GPa": [-1.79, 0.0, 1.74], "volume_change_per_unit_strain": 0.64, "defect": {"change_in_formation_energy_meV": [7, 0, -12], "mean_distance_from_Ge_to_its_12_nearest_Al_Å": [2.848, 2.855, 2.861]}}}, "run_times": ["PBEsol relaxation, in the DFT code (108 atoms): 13 s on 32 vCPUs (AMD EPYC).", "PBEsol relaxation and search for lower states of the perfect supercell, in the DFT code (108 atoms): 32 s on 32 vCPUs (AMD EPYC).", "PBEsol relaxation and search for lower states, in the DFT code (108 atoms): 770 s on 32 vCPUs (Intel Xeon).", "PBEsol relaxations and searches for lower states under strain of the perfect supercell, in the DFT code, 3 runs (108 atoms): 64 to 221 s each on 32 vCPUs (AMD EPYC).", "PBEsol relaxations and searches for lower states under strain, in the DFT code, 3 runs (108 atoms): 494 to 2,074 s each on 32 vCPUs (AMD EPYC, Intel Xeon).", "r²SCAN relaxation and search for lower states of the perfect supercell, in the DFT code (108 atoms): 53 s on 32 vCPUs (AMD EPYC).", "r²SCAN relaxation and search for lower states, in the DFT code (108 atoms): 419 s on 32 vCPUs (AMD EPYC).", "RPBE relaxation and search for lower states of the perfect supercell, in the DFT code (108 atoms): 46 s on 32 vCPUs (AMD EPYC).", "RPBE relaxation and search for lower states, in the DFT code, in which at least one calculation stopped for want of memory (108 atoms): 333 s on 32 vCPUs (AMD EPYC).", "RPBE relaxation and search for lower states, in the DFT code (108 atoms): 744 s on 32 vCPUs (Intel Xeon)."]}